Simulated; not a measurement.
{"material": "amorphous Ge₂₂Sn₁₂Te₆₆", "nominal_atomic_percent": {"Ge": 22.0, "Sn": 12.0, "Te": 66.0}, "how_its_cells_were_made": "A learned potential (a NEP) cooled 6 melts of about 100 atoms (starting temperature 1200 K) at 0.7 K/ps, under 0.3 GPa, and another, PET-MAD, annealed them. VASP, in r²SCAN+rVV10 without spin, then relaxed each glass's atoms and volume at 0 K. The melts were cooled under a load, which was chosen to bring six trial glasses near their measured densities. So fast a quench leaves more disorder than a real glass has, and the composition may really crystallise or unmix.", "remarks": ["Some of these results are doubtful; see the notes after them."], "cell": "Number 3 of 5. One cell's values scatter about the glass's.", "atoms_in_the_cell": {"Ge": 22, "Sn": 12, "Te": 66}, "structure": {"method": "A learned potential's quench, last relaxed in r²SCAN+rVV10 by our DFT code.", "cubic_cell_side_angstrom": 14.987, "positions_angstrom": {"Ge": [[14.28, 6.1, 11.07], [9.44, 6.05, 1.47], [8.11, 13.01, 0.3], [5.86, 13.81, 12.29], [11.59, 11.03, 9.74], [14.46, 5.59, 14.77], [14.17, 1.26, 14.82], [2.72, 6.51, 13.45], [4.13, 4.32, 9.24], [10.55, 7.97, 4.7], [6.89, 2.48, 8.45], [13.98, 0.26, 7.21], [6.72, 5.59, 12.97], [6.08, 14.22, 1.01], [10.56, 5.35, 12.62], [2.51, 9.09, 1.51], [5.74, 10.26, 0.99], [5.65, 10.71, 6.88], [14.55, 6.49, 3.87], [5.02, 6.58, 1.24], [9.35, 12.74, 11.71], [13.14, 14.62, 11.51]], "Sn": [[8.5, 13.4, 7.42], [14.26, 2.56, 4.28], [12.24, 12.5, 0.73], [13.26, 8.26, 7.39], [8.91, 5.53, 7.11], [3.31, 1.75, 6.37], [10.38, 1.47, 6.96], [1.83, 12.41, 7.88], [2.07, 8.41, 7.83], [4.81, 13.49, 4.63], [2.73, 0.91, 10.53], [10.48, 1.51, 1.51]], "Te": [[6.57, 7.01, 10.76], [14.37, 10.55, 9.03], [3.82, 6.63, 10.39], [3.96, 14.47, 8.23], [6.3, 12.31, 9.01], [0.8, 9.47, 11.37], [6.98, 11.7, 13.35], [5.76, 4.65, 3.15], [11.3, 4.09, 3.37], [7.24, 11.86, 5.12], [7.04, 0.8, 6.48], [1.89, 3.11, 8.61], [3.96, 9.32, 14.17], [12.17, 13.68, 6.05], [14.1, 12.75, 13.09], [9.77, 9.33, 6.82], [0.96, 0.18, 5.46], [8.56, 3.67, 13.0], [2.3, 6.36, 1.3], [12.23, 8.36, 0.87], [3.41, 12.92, 11.86], [4.96, 8.7, 3.02], [8.43, 10.85, 1.74], [9.89, 14.58, 14.22], [0.06, 14.65, 9.62], [0.8, 4.51, 12.58], [13.08, 2.71, 7.19], [0.2, 3.29, 1.12], [0.49, 8.64, 5.27], [7.66, 14.82, 10.67], [4.56, 4.5, 13.85], [13.05, 0.07, 1.9], [14.72, 9.64, 0.25], [12.52, 1.87, 12.83], [13.34, 8.19, 12.28], [9.3, 3.27, 9.1], [10.67, 7.45, 8.86], [6.45, 0.86, 3.0], [9.34, 14.77, 3.55], [4.29, 12.49, 1.8], [8.27, 7.24, 3.62], [6.12, 8.16, 7.18], [3.85, 6.97, 6.1], [0.09, 6.24, 8.56], [5.72, 4.41, 7.1], [9.5, 7.74, 12.45], [9.2, 3.22, 4.94], [8.52, 10.69, 9.84], [13.73, 11.37, 6.03], [3.32, 11.0, 5.74], [4.09, 2.52, 2.51], [11.24, 13.83, 9.87], [5.25, 0.69, 14.04], [12.33, 9.54, 3.45], [5.53, 2.6, 10.7], [1.12, 4.67, 5.01], [7.75, 3.9, 1.16], [1.07, 14.8, 13.87], [11.64, 10.96, 12.43], [10.64, 12.16, 3.38], [14.69, 11.56, 2.2], [7.62, 7.43, 14.66], [11.97, 4.88, 10.44], [12.19, 6.05, 5.55], [11.96, 4.51, 14.65], [3.25, 10.74, 10.06]]}}, "density": {"method": "The volume that VASP's r²SCAN+rVV10 gave after the learned potential's quench.", "known_error": "It was about 4% under the measured density in 32 chalcogenide glasses and films.", "g_per_cm3": 5.64}, "thermal_conductivity": {"method": "Calculated by the harmonic theory of Allen and Feldman, in r²SCAN+rVV10 without spin, by our plane-wave PAW DFT code. That relaxed the cell's atoms again at its volume, to 0.003 eV/Å, and found its force constants by perturbation theory, at 300 eV and Γ. They were interpolated to 4×4×4 wavevectors, with the long-ranged forces of the Born charges. A mode's diffusivity sums its couplings to the others by the heat flux, and we gave that sum's delta function a Gaussian's standard deviation of 0.28 meV, which is four spacings of the lower half of the modes. The modes have Bose–Einstein statistics, and the structure is frozen at every temperature. Anharmonicity, the long free paths of sound waves, any electrons' heat and a film's interfaces are left out.", "known_error": "It usually reads low, and it failed its check on changes. For about 35 chalcogenide glasses and films at room temperature, it gave a median of about 0.75 of the measured value, and 0.6 to 1.15 for eight in ten. Most bulk selenides read about 0.7, as did Ge₂Sb₂Te₅, the best-measured film, while one laboratory's films and two Te-rich glasses mostly read high. It followed the changes among bulk Ge–Ga–Se glasses, but among like tellurides it did worse than assuming none. Other temperatures are unchecked, and many such glasses soften or crystallise below 600 K.", "at_300_k_w_per_m_k": 0.147, "along_x_y_and_z_at_300_k_w_per_m_k": [0.158, 0.145, 0.137], "by_temperature_w_per_m_k": {"100 K": 0.138, "150 K": 0.143, "200 K": 0.145, "250 K": 0.146, "300 K": 0.147, "400 K": 0.147, "500 K": 0.147, "600 K": 0.148}}, "dielectric_response": {"method": "Perturbation theory in r²SCAN+rVV10 by our DFT code, on one shifted k-point, with the ions' part from the harmonic modes at Γ. One soft mode can dominate that part in a cell.", "known_error": "These weren't checked against measurements, and defect levels in a quenched cell's gap can inflate them. In 99 chalcogenide cells the electronic constant was a median 6% above that of a method in VASP, and the static one 9%. In this cell, the program warned that the k-points may be too few for this response.", "electronic_dielectric_constant": 26.3, "static_dielectric_constant": 55.5, "mean_born_charges_e": {"Ge": 2.27, "Sn": 2.94, "Te": -1.29}}, "notes_on_the_results": {"remarks": ["1 of the 6 melts ended with crystallites or stacked layers, and is left out."]}, "run_times": ["r²SCAN+rVV10 relaxation, perturbation theory with a field and Allen–Feldman sums in our DFT code (100 atoms): 2,830 s on 16 vCPUs (AMD EPYC)."]}